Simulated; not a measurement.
{"formula": "Ag4HfSe4", "space_group": "I-42m", "property": "lattice thermal conductivity", "of": {"temperature_K": 300}, "method": {"name": "harmonic phonons by finite displacements in r²SCAN+rVV10", "program": "Our DFT code for the forces and phonopy 4.13 for the interpolation, with our own scripts for the force constants and sums", "known_error": "In our tests of r²SCAN, 11 of 136 crystals with a measured structure had an imaginary mode, and in 7 crystals whose lowest mode was at 20i to 73i cm⁻¹, VASP's lay within 9 cm⁻¹ of it."}, "notes": ["Wavevectors q are in the reciprocal axes of the conventional cell.", "The values leave out spin–orbit coupling.", "The remaining notes are on the crystal's structure and ground state.", "r²SCAN+rVV10 puts Cu's and Ag's filled d levels too high, so such a compound's gap is typically 0.6 to 1.1 eV too narrow, and can close."], "structure": {"cell": {"a": 6.243, "c": 11.747}, "sites": [["Ag", "4c", 0, 0.5, 0], ["Ag", "4e", 0, 0, 0.2668], ["Hf", "2a", 0, 0, 0], ["Se", "8i", 0.2349, 0.2349, 0.125]], "relaxed_in": "r²SCAN+rVV10", "starting_structure": "a calculated one from the Alexandria database"}, "values": {"conductivity_W_per_m_K": null}, "ground_state": {"method": "r²SCAN+rVV10", "program": "our DFT code", "energy_above_hull_meV_per_atom": 95, "magnetic_order": "none"}, "notes_on_the_results": {"notes": ["No conductivity was calculated, since the Boltzmann equation needs every phonon to be real.", "There are imaginary modes at 1 of the 4 wavevectors that were calculated. The lowest calculated mode is 14i cm⁻¹ at q = (1/2, 1/2, 0). It has 66% of its kinetic energy on Ag and 34% on Se, and moves the atoms mostly perpendicular to c. Ag moves furthest. So the crystal would probably distort at 0 K, unless zero-point motion prevents it. Heat can make such a structure stable, which harmonic phonons can't show."]}, "run_times": {"this_property": ["Our DFT code, r²SCAN+rVV10 single point (9 atoms, 128 k-points): 24 s on 4 vCPUs (AMD EPYC).", "Our DFT code, r²SCAN+rVV10 single point, 39 runs: from 9 s (9 atoms, 128 k-points) to 46 s (18 atoms, 64 k-points) on 16 vCPUs (AMD EPYC), summing to 16 min.", "Our DFT code, r²SCAN DFPT permittivity and Born charges with their ground state (9 atoms, 75 k-points, further k-points of its own for the field's response): 24 s on 16 vCPUs (AMD EPYC).", "phonopy, phonon spectrum and thermal properties from given force constants (9 atoms): 3 s on 4 vCPUs (AMD EPYC).", "phonopy, phonon density of states from given force constants (9 atoms): 2 s on 4 vCPUs (AMD EPYC).", "Together these used 4.3 vCPU-hours."]}}